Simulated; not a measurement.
{"material": "amorphous Al₀.₅Zr₀.₅O₁.₂₇N₀.₃₂ on monolayer MoSe₂", "family": "amorphous insulators on monolayer channels", "design": {"channel": "MoSe2", "host": "Zr", "guest": "Al", "share": 0.5, "nitrogen": 0.2}, "what": "one periodic stack of amorphous Al₀.₅Zr₀.₅O₁.₂₇N₀.₃₂ and monolayer MoSe₂, with two interfaces", "formula": "Al26Mo12Zr26H8N18O68Se24", "method": "A stack is periodic, with one perfect trigonal prismatic sheet of 12 formula units between the two faces of a film of the insulator. The film was melted and quenched alone by the learned potential PET-MAD, with every mass set to 25 u, and four hydrogens on each face, which extra anions balance (two H₂O in an oxide). Restraints kept it within 21 Å, the anions apart, and each hydrogen on an anion near its face. That potential, with D3's dispersion, laid the sheet on the film and set the stack's height. Then r²SCAN+rVV10 relaxed its atoms for up to about eight steps at Γ, and r²SCAN at one other k-point lined up the sheet and the film's middle by the potentials at their atoms. The insulator's edges are medians over 6 cells of the glass alone, which PET-MAD quenched and r²SCAN relaxed. They are from PBE0 with 1/ε∞ of exact exchange, in one snapshot of PET-MAD's zero-point and 300 K vibrations. The sheet is cut from the 2H crystal, as r²SCAN+rVV10 relaxes that. Its edges are the free sheet's in HSE06, each moved as spin–orbit coupling moves r²SCAN's. The code is our DFT code, but for the crystal, the spin–orbit shifts and the glass's ε∞, which are VASP's.", "check_against_measurements": {"summary": "This method failed its check, against 20 barriers for holes by photoemission on MoS₂ and WS₂ of one or more layers. A change of insulator was 1.31 eV off (root mean square), where 0.5 was allowed and predicting no change gives 1.28. The values were 1.0 eV off, and the worst, one each of TiO₂ and ZnO, 2.5 eV. Three changes of channel on silica were 0.95 eV off, against 0.57. Six conduction edges by internal photoemission were from 0.4 eV too low to 1.4 eV too high. These figures are from before hydrogen was tethered to the anions in the melt. The channel's gap, which the barrier for electrons subtracts, is unchecked, as are the density, the permittivity and the bonds.", "properties": {}}, "caveats": ["The barriers rest on the dipoles of the film's faces, which the potential and the assumed amount of hydrogen set, and the standard errors leave that out. The potential feels no long-range field, and nothing keeps a film unpolarised. So a stack's barriers are for the film's middle, between faces whose own can differ by 2 eV. An insulator that is grown on a sheet may meet it quite differently, and its screening of the sheet's gap isn't included.", "A stack has a gap if r²SCAN gives it over 0.3 eV at its one k-point. The others are averaged in, and the mean is unsound if they are the majority.", "By our own rule, a cell is partly crystallised if its cations' strongest Bragg peak is over half a perfect crystal's. Glassy ones have 0.15 to 0.4 of it, and some lie between.", "The hybrid's gaps of these glasses can miss those of real films by about 2 eV either way. Silica's is 9.9 eV against a measured 8.9 (Afanas'ev and Stesmans, 2000).", "The quick quench leaves defects in some films, such as molecules of water, or silicon with under four anions."], "this_stack": {"electron_barrier_ev": 1.115, "hole_barrier_ev": 2.006, "r2scan_gap_at_one_k_point_ev": 1.967}, "mean_of_all_stacks": {"electron_barrier_ev": 1.454, "hole_barrier_ev": 1.669, "percent_with_a_gap": 100.0}, "partly_crystallised": false, "strongest_bragg_peak_of_the_cations": 0.169, "closest_pair_across_without_hydrogen": {"atoms": "Se–O", "angstrom": 3.1}, "hydrogens_on_no_anion": 0, "oxygens_with_two_or_more_hydrogens": 0, "quench_ps": 13.8, "structure_from_learned_potential": {"lattice_angstrom": [[11.46, 0.0, 0.0], [-5.73, 9.924, 0.0], [0.0, 0.0, 25.028]], "sites_fractional": [["Mo", 0.1521, 0.6599, 0.0621], ["Se", 0.8201, 0.3254, 0.9972], ["Se", 0.8193, 0.3263, 0.1287], ["Mo", 0.3178, 0.9919, 0.0626], ["Se", 0.9857, 0.6618, 0.9965], ["Se", 0.9861, 0.6604, 0.1285], ["Mo", 0.1525, 0.1597, 0.0627], ["Se", 0.8204, 0.8279, 0.9957], ["Se", 0.8178, 0.8263, 0.1281], ["Mo", 0.3198, 0.4943, 0.0623], ["Se", 0.9872, 0.1606, 0.9963], ["Se", 0.9855, 0.159, 0.1286], ["Mo", 0.4854, 0.8272, 0.061], ["Se", 0.1531, 0.4931, 0.9964], ["Se", 0.1533, 0.4943, 0.1286], ["Mo", 0.4848, 0.325, 0.0626], ["Se", 0.1524, 0.9935, 0.9963], ["Se", 0.1521, 0.9929, 0.1289], ["Mo", 0.6532, 0.6611, 0.0612], ["Se", 0.3187, 0.3269, 0.9969], ["Se", 0.3193, 0.3274, 0.1285], ["Mo", 0.8196, 0.9935, 0.0619], ["Se", 0.4859, 0.6597, 0.9951], ["Se", 0.4872, 0.6627, 0.1271], ["Mo", 0.6521, 0.1593, 0.0624], ["Se", 0.3168, 0.8261, 0.9956], ["Se", 0.3194, 0.8258, 0.128], ["Mo", 0.8212, 0.4932, 0.0621], ["Se", 0.4834, 0.1574, 0.9969], ["Se", 0.4853, 0.1592, 0.1288], ["Mo", 0.9857, 0.8273, 0.0625], ["Se", 0.6515, 0.4904, 0.9966], ["Se", 0.6545, 0.4944, 0.127], ["Mo", 0.9869, 0.3265, 0.0628], ["Se", 0.6534, 0.9948, 0.9951], ["Se", 0.6518, 0.9923, 0.1279], ["N", 0.5235, 0.2079, 0.3922], ["N", 0.9301, 0.9801, 0.598], ["O", 0.3921, 0.2928, 0.2973], ["O", 0.1845, 0.2941, 0.8118], ["O", 0.3632, 0.277, 0.5211], ["O", 0.5977, 0.3115, 0.6839], ["O", 0.318, 0.9825, 0.3341], ["N", 0.2039, 0.0273, 0.6011], ["O", 0.4823, 0.5877, 0.8441], ["O", 0.6177, 0.8567, 0.7529], ["O", 0.23, 0.7, 0.3303], ["Al", 0.6667, 0.6699, 0.8449], ["O", 0.5595, 0.9202, 0.3956], ["O", 0.6562, 0.1141, 0.6959], ["Al", 0.019, 0.9018, 0.6316], ["O", 0.2359, 0.5985, 0.8336], ["Zr", 0.7432, 0.274, 0.638], ["O", 0.7561, 0.6272, 0.4574], ["Al", 0.5966, 0.9362, 0.6938], ["Zr", 0.8586, 0.2724, 0.7518], ["O", 0.8808, 0.0793, 0.4958], ["Al", 0.2757, 0.7972, 0.7025], ["Zr", 0.7017, 0.4682, 0.7423], ["Al", 0.2185, 0.199, 0.6161], ["O", 0.1537, 0.8206, 0.5214], ["N", 0.8378, 0.182, 0.4007], ["Zr", 0.1367, 0.1248, 0.7588], ["O", 0.5896, 0.3822, 0.466], ["O", 0.9352, 0.6175, 0.5202], ["O", 0.9908, 0.7382, 0.6187], ["O", 0.3085, 0.498, 0.3199], ["O", 0.3361, 0.2708, 0.4212], ["Al", 0.4988, 0.3383, 0.5712], ["Al", 0.645, 0.3922, 0.3981], ["Zr", 0.3752, 0.4234, 0.6932], ["Zr", 0.9404, 0.1084, 0.66], ["Al", 0.182, 0.8168, 0.3369], ["O", 0.3452, 0.765, 0.4744], ["Al", 0.8926, 0.237, 0.3261], ["O", 0.0421, 0.822, 0.312], ["N", 0.1531, 0.2082, 0.6844], ["Al", 0.8013, 0.1671, 0.5199], ["O", 0.6919, 0.7046, 0.6222], ["Al", 0.523, 0.0944, 0.5396], ["Al", 0.0719, 0.6695, 0.5734], ["O", 0.8438, 0.4256, 0.7041], ["O", 0.8027, 0.801, 0.5274], ["O", 0.1085, 0.2805, 0.4488], ["O", 0.904, 0.1173, 0.744], ["Zr", 0.6093, 0.1355, 0.8459], ["O", 0.8798, 0.5667, 0.7993], ["O", 0.3573, 0.9877, 0.69], ["N", 0.6168, 0.2667, 0.569], ["N", 0.3756, 0.2709, 0.7509], ["O", 0.9576, 0.1244, 0.3253], ["Zr", 0.3319, 0.1544, 0.3524], ["N", 0.9559, 0.9117, 0.7019], ["Al", 0.2744, 0.9095, 0.8042], ["Al", 0.0608, 0.5876, 0.8279], ["N", 0.9606, 0.5022, 0.8871], ["Zr", 0.9809, 0.7952, 0.7687], ["Zr", 0.1107, 0.4225, 0.61], ["Al", 0.4385, 0.2291, 0.4601], ["O", 0.7723, 0.748, 0.7852], ["O", 0.6569, 0.8257, 0.8539], ["Al", 0.1824, 0.75, 0.4583], ["Al", 0.1837, 0.5362, 0.3288], ["Al", 0.7449, 0.8603, 0.5883], ["Al", 0.2563, 0.5824, 0.4933], ["O", 0.5894, 0.7084, 0.3288], ["O", 0.4767, 0.9047, 0.8648], ["O", 0.6318, 0.072, 0.4944], ["N", 0.0164, 0.4092, 0.3429], ["O", 0.6325, 0.4997, 0.5561], ["Al", 0.0056, 0.0882, 0.5402], ["O", 0.8083, 0.4326, 0.4202], ["Al", 0.3081, 0.9545, 0.6222], ["O", 0.3381, 0.5145, 0.7583], ["O", 0.8397, 0.6456, 0.7056], ["Zr", 0.4683, 0.1611, 0.7319], ["N", 0.0986, 0.8104, 0.4159], ["Zr", 0.7793, 0.487, 0.8724], ["O", 0.5273, 0.54, 0.2303], ["O", 0.7927, 0.1595, 0.5906], ["Al", 0.0324, 0.8963, 0.3701], ["Al", 0.2759, 0.3333, 0.4728], ["Zr", 0.4696, 0.4901, 0.3044], ["O", 0.7631, 0.6447, 0.8922], ["O", 0.0818, 0.0132, 0.4984], ["N", 0.7214, 0.1711, 0.3023], ["N", 0.4355, 0.9493, 0.5807], ["O", 0.3846, 0.2684, 0.881], ["O", 0.5879, 0.7232, 0.4459], ["Zr", 0.7062, 0.7083, 0.3922], ["O", 0.8692, 0.3388, 0.5051], ["O", 0.7702, 0.1224, 0.823], ["N", 0.1173, 0.7761, 0.8333], ["O", 0.1886, 0.9768, 0.7656], ["O", 0.0268, 0.4262, 0.7833], ["O", 0.9402, 0.291, 0.6707], ["Zr", 0.7631, 0.4438, 0.5082], ["Zr", 0.4044, 0.3845, 0.8206], ["O", 0.3842, 0.0744, 0.4961], ["O", 0.4352, 0.8019, 0.6756], ["O", 0.6167, 0.4716, 0.8163], ["O", 0.7228, 0.9269, 0.657], ["Zr", 0.8006, 0.9574, 0.803], ["Zr", 0.9487, 0.7903, 0.4781], ["Zr", 0.6177, 0.6455, 0.5182], ["O", 0.629, 0.5117, 0.3591], ["O", 0.9752, 0.5111, 0.6167], ["Al", 0.2193, 0.0016, 0.5272], ["O", 0.3929, 0.3243, 0.6252], ["N", 0.5682, 0.7891, 0.5506], ["Zr", 0.3915, 0.7567, 0.5951], ["O", 0.9819, 0.9761, 0.8115], ["O", 0.5762, 0.5451, 0.7122], ["N", 0.8853, 0.8765, 0.4083], ["O", 0.2842, 0.5077, 0.6481], ["Zr", 0.5446, 0.8684, 0.4717], ["O", 0.0934, 0.7099, 0.7211], ["O", 0.1266, 0.0751, 0.3724], ["O", 0.3543, 0.5063, 0.4879], ["O", 0.3416, 0.8172, 0.7695], ["O", 0.1283, 0.5696, 0.4495], ["Al", 0.1877, 0.4477, 0.7964], ["N", 0.1066, 0.2498, 0.5777], ["O", 0.4307, 0.0669, 0.8075], ["Zr", 0.7313, 0.7535, 0.6961], ["O", 0.6484, 0.2839, 0.8917], ["N", 0.2003, 0.5974, 0.5596], ["Zr", 0.9596, 0.3904, 0.4217], ["Zr", 0.4466, 0.7365, 0.8135], ["Zr", 0.6329, 0.1099, 0.3748], ["O", 0.2217, 0.7729, 0.632], ["Zr", 0.971, 0.1025, 0.4141], ["Al", 0.9615, 0.6104, 0.672], ["O", 0.6719, 0.2694, 0.7803], ["H", 0.5097, 0.4707, 0.2047], ["H", 0.5471, 0.7632, 0.331], ["H", 0.0333, 0.1297, 0.3067], ["H", 0.6898, 0.1771, 0.2653], ["H", 0.9996, 0.4692, 0.9156], ["H", 0.4563, 0.2619, 0.8984], ["H", 0.5002, 0.8839, 0.8993], ["H", 0.0863, 0.7898, 0.8698]]}, "structure_after_r2scan": {"lattice_angstrom": [[11.46, 0.0, 0.0], [-5.73, 9.924, 0.0], [0.0, 0.0, 25.028]], "sites_fractional": [["Mo", 0.1343, 0.6426, 0.0634], ["Se", 0.8037, 0.3078, 0.9976], ["Se", 0.8013, 0.3092, 0.1299], ["Mo", 0.3005, 0.9746, 0.0636], ["Se", 0.9692, 0.6456, 0.9972], ["Se", 0.9676, 0.6422, 0.13], ["Mo", 0.135, 0.1429, 0.0641], ["Se", 0.8027, 0.8113, 0.9967], ["Se", 0.7994, 0.8081, 0.1301], ["Mo", 0.3025, 0.4764, 0.0635], ["Se", 0.9689, 0.1426, 0.9974], ["Se", 0.968, 0.1416, 0.1306], ["Mo", 0.4673, 0.8089, 0.0624], ["Se", 0.1351, 0.4754, 0.9976], ["Se", 0.136, 0.4767, 0.1302], ["Mo", 0.466, 0.3066, 0.0626], ["Se", 0.134, 0.976, 0.9973], ["Se", 0.1347, 0.9756, 0.1304], ["Mo", 0.6351, 0.6438, 0.0623], ["Se", 0.2994, 0.3087, 0.9971], ["Se", 0.3029, 0.3101, 0.1301], ["Mo", 0.8017, 0.9759, 0.0636], ["Se", 0.4676, 0.6422, 0.9958], ["Se", 0.4693, 0.6445, 0.129], ["Mo", 0.6344, 0.1427, 0.0632], ["Se", 0.2994, 0.8083, 0.9964], ["Se", 0.3017, 0.8084, 0.1297], ["Mo", 0.8036, 0.4758, 0.0626], ["Se", 0.4659, 0.1393, 0.9967], ["Se", 0.4674, 0.1419, 0.1297], ["Mo", 0.9671, 0.8096, 0.064], ["Se", 0.6339, 0.4739, 0.9967], ["Se", 0.6355, 0.4746, 0.1268], ["Mo", 0.9689, 0.3086, 0.0642], ["Se", 0.6359, 0.9768, 0.9966], ["Se", 0.6334, 0.9752, 0.1294], ["N", 0.5257, 0.2103, 0.3923], ["N", 0.9352, 0.9858, 0.5977], ["O", 0.3986, 0.2984, 0.2982], ["O", 0.1877, 0.2991, 0.8125], ["O", 0.3678, 0.281, 0.5211], ["O", 0.6008, 0.3149, 0.6833], ["O", 0.3177, 0.9848, 0.3331], ["N", 0.2079, 0.0307, 0.601], ["O", 0.4879, 0.5965, 0.8399], ["O", 0.6188, 0.8654, 0.7549], ["O", 0.2292, 0.701, 0.3295], ["Al", 0.6708, 0.6763, 0.844], ["O", 0.5599, 0.9222, 0.3952], ["O", 0.6648, 0.1201, 0.696], ["Al", 0.0229, 0.9056, 0.631], ["O", 0.2413, 0.604, 0.8326], ["Zr", 0.748, 0.2791, 0.6374], ["O", 0.7609, 0.6304, 0.4582], ["Al", 0.6006, 0.941, 0.6943], ["Zr", 0.8627, 0.2766, 0.7516], ["O", 0.8854, 0.0835, 0.4953], ["Al", 0.2806, 0.8004, 0.7028], ["Zr", 0.7058, 0.4725, 0.7416], ["Al", 0.2236, 0.2032, 0.6151], ["O", 0.157, 0.8241, 0.521], ["N", 0.8407, 0.1838, 0.3999], ["Zr", 0.1394, 0.1309, 0.7586], ["O", 0.593, 0.3857, 0.4654], ["O", 0.9398, 0.6209, 0.5197], ["O", 0.9956, 0.7423, 0.6185], ["O", 0.3076, 0.5002, 0.312], ["O", 0.3375, 0.2725, 0.4213], ["Al", 0.504, 0.3419, 0.5709], ["Al", 0.6481, 0.3944, 0.3974], ["Zr", 0.3801, 0.4285, 0.6922], ["Zr", 0.9428, 0.1129, 0.6596], ["Al", 0.1823, 0.8187, 0.3368], ["O", 0.3476, 0.7675, 0.4743], ["Al", 0.894, 0.2378, 0.3252], ["O", 0.042, 0.823, 0.3117], ["N", 0.155, 0.2088, 0.6831], ["Al", 0.8055, 0.1701, 0.5199], ["O", 0.6981, 0.7092, 0.6208], ["Al", 0.5271, 0.0968, 0.5391], ["Al", 0.075, 0.6723, 0.5731], ["O", 0.8472, 0.4285, 0.7039], ["O", 0.8085, 0.8072, 0.5274], ["O", 0.1121, 0.285, 0.4484], ["O", 0.9117, 0.1222, 0.744], ["Zr", 0.6134, 0.1424, 0.8457], ["O", 0.8822, 0.574, 0.7986], ["O", 0.362, 0.9917, 0.6903], ["N", 0.6219, 0.2693, 0.5686], ["N", 0.3771, 0.2744, 0.7507], ["O", 0.9588, 0.1254, 0.325], ["Zr", 0.335, 0.1574, 0.352], ["N", 0.9575, 0.9119, 0.7009], ["Al", 0.2763, 0.9162, 0.8034], ["Al", 0.0669, 0.5937, 0.8283], ["N", 0.9609, 0.5032, 0.8855], ["Zr", 0.9836, 0.7996, 0.7683], ["Zr", 0.1144, 0.425, 0.6093], ["Al", 0.4419, 0.2327, 0.4597], ["O", 0.7748, 0.7544, 0.7841], ["O", 0.6646, 0.8329, 0.855], ["Al", 0.1846, 0.7523, 0.458], ["Al", 0.1844, 0.538, 0.3252], ["Al", 0.7494, 0.8666, 0.5882], ["Al", 0.259, 0.5848, 0.4928], ["O", 0.5827, 0.7085, 0.334], ["O", 0.4922, 0.9165, 0.866], ["O", 0.6363, 0.0742, 0.4943], ["N", 0.0192, 0.4098, 0.3422], ["O", 0.6386, 0.5025, 0.5559], ["Al", 0.0103, 0.0928, 0.5393], ["O", 0.8115, 0.4345, 0.4193], ["Al", 0.3124, 0.9578, 0.6224], ["O", 0.3354, 0.5113, 0.7558], ["O", 0.8429, 0.6475, 0.7046], ["Zr", 0.471, 0.166, 0.7317], ["N", 0.1024, 0.8145, 0.4153], ["Zr", 0.7799, 0.4909, 0.8709], ["O", 0.5512, 0.555, 0.2326], ["O", 0.8, 0.1634, 0.591], ["Al", 0.0345, 0.899, 0.3694], ["Al", 0.2792, 0.3367, 0.4732], ["Zr", 0.4734, 0.4957, 0.3034], ["O", 0.7635, 0.6472, 0.8919], ["O", 0.0872, 0.0176, 0.4986], ["N", 0.723, 0.1754, 0.3022], ["N", 0.4399, 0.9536, 0.581], ["O", 0.3952, 0.2794, 0.8809], ["O", 0.5942, 0.728, 0.4472], ["Zr", 0.7099, 0.7092, 0.3927], ["O", 0.8725, 0.3409, 0.5042], ["O", 0.7751, 0.1304, 0.8217], ["N", 0.1215, 0.7816, 0.8333], ["O", 0.1913, 0.9828, 0.7648], ["O", 0.0299, 0.4312, 0.7827], ["O", 0.9484, 0.2976, 0.6704], ["Zr", 0.7677, 0.4476, 0.5067], ["Zr", 0.4071, 0.3903, 0.8201], ["O", 0.3886, 0.0781, 0.4958], ["O", 0.4397, 0.8054, 0.676], ["O", 0.6197, 0.4766, 0.8145], ["O", 0.726, 0.9295, 0.6577], ["Zr", 0.8059, 0.9645, 0.8038], ["Zr", 0.9541, 0.7954, 0.4781], ["Zr", 0.6253, 0.651, 0.5192], ["O", 0.6312, 0.5146, 0.3594], ["O", 0.977, 0.5138, 0.6164], ["Al", 0.2242, 0.0051, 0.5271], ["O", 0.3976, 0.3274, 0.6246], ["N", 0.5725, 0.7951, 0.5513], ["Zr", 0.3951, 0.7597, 0.5952], ["O", 0.9853, 0.9796, 0.8112], ["O", 0.5799, 0.5499, 0.7111], ["N", 0.8892, 0.8801, 0.4089], ["O", 0.2897, 0.512, 0.646], ["Zr", 0.5473, 0.8703, 0.471], ["O", 0.098, 0.7129, 0.7212], ["O", 0.1286, 0.0777, 0.3716], ["O", 0.3576, 0.5097, 0.4881], ["O", 0.346, 0.824, 0.7701], ["O", 0.1304, 0.5722, 0.4494], ["Al", 0.1906, 0.4524, 0.796], ["N", 0.1129, 0.2554, 0.5763], ["O", 0.434, 0.0716, 0.8074], ["Zr", 0.7356, 0.7565, 0.6949], ["O", 0.6494, 0.2896, 0.892], ["N", 0.2024, 0.6008, 0.5592], ["Zr", 0.9646, 0.3932, 0.4207], ["Zr", 0.4538, 0.7495, 0.8149], ["Zr", 0.6367, 0.1136, 0.3755], ["O", 0.2265, 0.7762, 0.6322], ["Zr", 0.976, 0.1063, 0.4131], ["Al", 0.966, 0.6142, 0.6718], ["O", 0.6752, 0.2755, 0.7802], ["H", 0.5891, 0.5101, 0.2124], ["H", 0.541, 0.7638, 0.3377], ["H", 0.0325, 0.128, 0.3056], ["H", 0.6871, 0.1816, 0.266], ["H", 0.9905, 0.4579, 0.9127], ["H", 0.469, 0.2749, 0.8978], ["H", 0.5354, 0.9028, 0.8971], ["H", 0.0902, 0.7951, 0.8698]]}, "definitions": "The barrier for holes is the channel's valence edge less the insulator's, and that for electrons is the insulator's conduction edge less the channel's. By our own rule, the glass's valence edge passes over one filled level for every 20 anions, which in oxides usually puts it 0.2 to 0.7 eV under the highest, and with nitrogen can put it further. Its conduction edge passes over up to as many empty levels that are spread over fewer than ten atoms.", "run_times": ["r²SCAN and HSE06 on the channel in our DFT code, 2 runs (3 to 12 atoms): 10 to 58 s each on 16 vCPUs (AMD EPYC).", "melt, quench and vibrations of the glass with PET-MAD, 6 runs (114 atoms): 2,313 to 2,635 s each on 4 vCPUs (AMD EPYC).", "r²SCAN relaxation of the glass in our DFT code, 6 runs (114 atoms): 119 to 658 s each on 16 vCPUs (AMD EPYC).", "levels of the glass in our DFT code, once with HSE06 and twice with dielectric-dependent PBE0, 6 runs (114 atoms): 182 to 425 s each on 16 vCPUs (AMD EPYC, Intel Xeon).", "melt and quench of the film with PET-MAD, 16 runs (146 atoms): 2,467 to 2,744 s each on 4 vCPUs (AMD EPYC).", "relaxation of the sheet on the film with PET-MAD and D3, 16 runs (182 atoms): 464 to 958 s each on 4 vCPUs (AMD EPYC).", "r²SCAN+rVV10 relaxation of the stack in our DFT code, 16 runs (182 atoms): 94 to 191 s each on 16 vCPUs (AMD EPYC, Intel Xeon)."]}